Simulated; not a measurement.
{"formula": "AsSe", "space_group": "Pmma", "property": "plasma frequency and Fermi velocity", "method": {"name": "r²SCAN+rVV10", "program": "The DFT code and BoltzTraP2 26.3.1", "known_error": "In our tests on 28 metals, its plasma frequencies missed the measured ones by 13% in the median and were mostly too high, most of all in the magnets Fe and FeSn, at 1.7 and 2.6 times the measured."}, "notes": ["BoltzTraP2 interpolated the bands from 14850 irreducible k-points. The sums over the Fermi surface are at 300 K, without spin–orbit coupling. The plasma frequency is Drude's, unscreened. All electrons are taken to have one mean free path λ, which isn't calculated. Correlations that make electrons heavier are left out."], "caution": "Some of these results are doubtful; see the notes after them.", "structure": {"cell": {"a": 5.4, "b": 3.489, "c": 6.247}, "sites": [["As", "2e", 0.25, 0, 0.0135], ["Se", "2f", 0.25, 0.5, 0.2799]], "relaxed_in": "r²SCAN+rVV10", "starting_structure": "a calculated one from the Alexandria database"}, "values": {"plasma_frequency_eV": 3.91, "rms_fermi_velocity_1e5_m_per_s": 12.9, "resistivity_times_mean_free_path_1e-16_ohm_m2": 45.2, "lowest_plasma_frequency_eV": 0.66, "highest_plasma_frequency_eV": 6.7, "resistivity_times_mean_free_path_along_best_axis_1e-16_ohm_m2": 15.6, "resistivity_times_mean_free_path_along_worst_axis_1e-16_ohm_m2": 959}, "ground_state": {"method": "r²SCAN+rVV10", "program": "dft", "energy_above_hull_meV_per_atom": 105, "magnetic_order": "none"}, "notes_on_the_results": {"notes": ["The plasma frequency is 6.70 eV along a, 0.73 along b and 0.66 along c, with a root mean square of 3.91. On their own k-mesh, these sums have 0.10 states per eV and atom at the Fermi level.", "The resistivity times λ is 15.6 × 10⁻¹⁶ Ω m² along a, 865 along b and 959 along c, with a harmonic mean of 45.2.", "These figures aren't quite converged: between the two densest k-meshes that were used, the lowest, the middle and the highest plasma frequency differ by 0.04, 0.03 and 0.32 eV, and their root mean square by 5%.", "Its free electrons move almost only along one direction. Such a metal often opens a gap by a Peierls distortion, which needs a larger cell or less symmetry than the relaxation allows.", "The remaining notes are on the crystal's structure and ground state.", "Another structure of this formula, a measured one (COD 9013605) in space group P2_1/c, made of separate As₄Se₄ molecules, lies 100 meV per atom below the crystal."]}, "run_times": {"this_property": ["r²SCAN+rVV10 single point with band energies (4 atoms, 400 k-points, bands at 117 k-points): 12 s on 4 vCPUs (AMD EPYC).", "r²SCAN+rVV10 single point with band energies, 14 runs (4 atoms, 400 k-points): from 5 s (bands at 320 k-points) to 26 s (bands at 3,713 k-points) on 16 vCPUs (AMD EPYC), summing to 3.0 min.", "BoltzTraP2, band interpolation and Boltzmann transport, 4 runs (4 atoms, 2 bands): from 3 s (117 irreducible k-points) to 22 s (1,944 irreducible k-points) on 4 vCPUs (AMD EPYC), summing to 34 s.", "BoltzTraP2, band interpolation and Boltzmann transport, 2 runs (4 atoms, 2 bands): 2.0 min (5,368 irreducible k-points) and 18 min (14,850 irreducible k-points) on 32 vCPUs (AMD EPYC).", "Together these used 11 vCPU-hours."]}}